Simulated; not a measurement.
{"formula": "Y2Ir5SnSi2", "space_group": "P4/mbm", "property": "Mössbauer parameters", "of": {"nucleus": "193Ir"}, "method": {"name": "r²SCAN", "program": "dft", "known_error": "These runs use's own PAW data, which differ from the ground state's."}, "notes": ["Spin–orbit coupling is left out, which can move the gradients at and beside Ir and Sn. In our tests it moved some heavy elements' by next to nothing, and Bi's in Bi₂Se₃ by over half.", "Where the asymmetry is near 1, the signs and Vzz's axis say little."], "caution": "Some of these results are doubtful; see the notes after them.", "values": {"sites": {"Ir1": {"isomer_shift_mm_per_s": 0.23, "quadrupole_splitting_mm_per_s": 2.02, "Vzz_1e21_V_per_m2": 11.8, "asymmetry": 0.84, "Vzz_axis": "along c"}, "Ir2": {"isomer_shift_mm_per_s": -0.3, "quadrupole_splitting_mm_per_s": -2.21, "Vzz_1e21_V_per_m2": -13.2, "asymmetry": 0.72, "Vzz_axis": "at right angles to c"}}, "mean_isomer_shift_mm_per_s": -0.19}, "structure": {"cell": {"a": 9.685, "c": 3.572}, "sites": [["Y", "4g", 0.1763, 0.6763, 0], ["Ir", "2c", 0, 0.5, 0.5], ["Ir", "8j", 0.069, 0.2169, 0.5], ["Sn", "2a", 0, 0, 0], ["Si", "4g", 0.3785, 0.8785, 0]], "relaxed_in": "r²SCAN", "starting_structure": "a calculated one from the Alexandria database"}, "ground_state": {"method": "r²SCAN", "program": "dft", "energy_above_hull_meV_per_atom": 66, "magnetic_order": "none"}, "notes_on_the_results": {"notes": ["The parameters are for atoms at rest. Velocities are for the γ ray of 73 keV. The splitting has the sign of eQVzz, for the ground level's tabulated quadrupole moment Q of +751 mb (Stone, IAEA, INDC(NDS)-0833, 2021). A site's number counts its element's sites in the structure's order.", "At Ir2, a coarser mesh of k-points changes the quadrupole splitting by 0.13 mm/s.", "By Löwdin's projections in the DFT code, Ir1's d orbitals hold 8.09 electrons, and dxy + dx²−y² − (dxz + dyz)/2 − dz² is −0.06, with z along the axis of Vzz; Ir2's d orbitals hold 8.11 electrons, and dxy + dx²−y² − (dxz + dyz)/2 − dz² is −0.10, with z along the axis of Vzz. These counts move charge from anions to cations, so they compare only between sites with like neighbours, and to about 0.03 electron. A positive imbalance makes Vzz more positive, but uneven p orbitals, which aren't counted, often outweigh it.", "The isomer shift is against Ir metal, from the density at the nucleus by a straight line that is fitted to the measured shifts of 7 sites. So few sites make the known error itself unsure, and five of them are complex ions, which we calculated in salts of our own choice."]}, "run_times": {"this_property": ["r²SCAN single point with electric field gradients (20 atoms, 550 k-points): 2.9 min on 4 vCPUs (Intel Xeon).", "r²SCAN single point with electric field gradients on a coarser k-mesh as a check (20 atoms, 252 k-points): 29 s on 4 vCPUs (Intel Xeon).", "r²SCAN single point (20 atoms, 252 k-points): 50 s on 16 vCPUs (Intel Xeon).", "Together these used 27 vCPU-minutes."]}}